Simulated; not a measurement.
{"formula": "Pt5Sb2", "space_group": "Cmcm", "property": "electric field gradients and quadrupole couplings", "method": {"name": "r²SCAN", "program": "dft", "known_error": "These runs use's own PAW data, which differ from the ground state's."}, "notes": ["The gradients are for atoms at rest. Vzz is the tensor's principal value of largest size. A coupling is the size of eQVzz/h, for the isotope's tabulated quadrupole moment Q (Stone, IAEA, INDC(NDS)-0833, 2021). A site's number counts its element's sites in the structure's order.", "Spin–orbit coupling is left out, which can move the gradients at and beside Pt and Sb. In our tests it moved some heavy elements' by next to nothing, and Bi's in Bi₂Se₃ by over half."], "caution": "Some of these results are doubtful; see the notes after them.", "values": {"sites": {"Pt1": {"Vzz_1e21_V_per_m2": 8.61, "asymmetry": 0.53, "Vzz_axis": "along a"}, "Pt2": {"Vzz_1e21_V_per_m2": 10.9, "asymmetry": 0.41, "Vzz_axis": "at 45° to its shortest bond (to Sb)"}, "Sb": {"Vzz_1e21_V_per_m2": 7.79, "asymmetry": 0.4, "isotope": "121Sb", "quadrupole_coupling_size_MHz": 102, "highest_NQR_line_MHz": 29.8}}}, "structure": {"cell": {"a": 10.859, "b": 6.219, "c": 7.501}, "sites": [["Pt", "4c", 0, 0.1133, 0.25], ["Pt", "16h", 0.1274, 0.2097, 0.5657], ["Sb", "8g", 0.1663, 0.4205, 0.25]], "relaxed_in": "r²SCAN", "starting_structure": "a guess, made by putting other elements into another crystal's structure, and relaxing or resizing it with learned potentials"}, "ground_state": {"method": "r²SCAN", "program": "dft", "energy_above_hull_meV_per_atom": 0, "magnetic_order": "none"}, "notes_on_the_results": {"notes": ["By Löwdin's projections in the DFT code, Pt1's d orbitals hold 9.02 electrons, and dxy + dx²−y² − (dxz + dyz)/2 − dz² is −0.01, with z along the axis of Vzz; Pt2's d orbitals hold 9.05 electrons, and dxy + dx²−y² − (dxz + dyz)/2 − dz² is −0.06, with z along the axis of Vzz. These counts move charge from anions to cations, so they compare only between sites with like neighbours, and to about 0.03 electron. A positive imbalance makes Vzz more positive, but uneven p orbitals, which aren't counted, often outweigh it.", "The gradient at Pt1 and Pt2 is what is left of large parts that cancel.", "At Sb, a coarser mesh of k-points may change the gradient by up to a quarter, or by 0.04 × 10²¹ V/m² where it is small.", "We haven't compared a gradient at Pt1 and Pt2 with measurement, so the known error doesn't cover it."]}, "run_times": {"this_property": ["r²SCAN single point with electric field gradients (14 atoms, 720 k-points): 1.8 min on 4 vCPUs (Intel Xeon).", "r²SCAN single point with electric field gradients on a coarser k-mesh as a check (14 atoms, 384 k-points): 92 s on 4 vCPUs (Intel Xeon).", "r²SCAN single point (14 atoms, 384 k-points): 19 s on 16 vCPUs (AMD EPYC).", "Together these used 19 vCPU-minutes."]}}